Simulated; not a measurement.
{"formula": "Ni4Mo4O17(O2)", "space_group": "P1", "property": "band gap and magnetic moments under pressure", "method": {"name": "r²SCAN+U (U = 2.4 eV on Ni and 2.7 eV on Mo), from cells of slightly less and more volume with the shape and atoms relaxed, at 0 K", "program": "dft", "known_error": "In our tests of r²SCAN on nine mostly stiff crystals without moments, the gap's dE/d ln V was on average 1.0 eV from the measured one and its dE/dP 7 meV per GPa, though a soft crystal's error per GPa can be many times that, and those tests say nothing of a magnet's slopes."}, "notes": ["The remaining notes are on the crystal's structure and ground state.", "In our tests on oxides, the gap in r²SCAN with a U missed measured ones by 0.5 eV on average, and was about as often too wide as too narrow.", "r²SCAN+U can choose the wrong magnetic order, or give one to a crystal that really has none."], "caution": "The crystal's structure or ground state is in some doubt; see the notes after the results.", "structure": {"cell": {"a": 6.813, "b": 6.866, "c": 9.24, "alpha": 76.84, "beta": 84.47, "gamma": 75.92}, "sites": [["Ni", "1a", 0, 0, 0], ["Ni", "1a", 0.0368, 0.1809, 0.2711], ["Ni", "1a", 0.3272, 0.4887, 0.6749], ["Ni", "1a", 0.3839, 0.667, 0.9422], ["Mo", "1a", 0.1929, 0.6354, 0.2873], ["Mo", "1a", 0.1983, 0.0296, 0.655], ["Mo", "1a", 0.4412, 0.1322, 0.0251], ["Mo", "1a", 0.9396, 0.5374, 0.9191], ["O", "1a", 0.0376, 0.4619, 0.296], ["O", "1a", 0.0313, 0.5244, 0.7381], ["O", "1a", 0.0538, 0.8998, 0.2223], ["O", "1a", 0.066, 0.7001, 0.9847], ["O", "1a", 0.1104, 0.0561, 0.4787], ["O", "1a", 0.2811, 0.6091, 0.4632], ["O", "1a", 0.3199, 0.9673, 0.9576], ["O", "1a", 0.3378, 0.1466, 0.2036], ["O", "1a", 0.3361, 0.7641, 0.7188], ["O", "1a", 0.3513, 0.2049, 0.6475], ["O", "1a", 0.3942, 0.3835, 0.9009], ["O", "1a", 0.4031, 0.5812, 0.1649], ["O", "1a", 0.6516, 0.4491, 0.6132], ["O", "1a", 0.6815, 0.6411, 0.9136], ["O", "1a", 0.7002, 0.03, 0.0348], ["O", "1a", 0.7064, 0.5857, 0.5243], ["O", "1a", 0.7717, 0.2132, 0.3097], ["O", "1a", 0.9898, 0.2836, 0.0397], ["O", "1a", 0.9869, 0.0832, 0.7767]], "relaxed_in": "r²SCAN+U (U = 2.4 eV on Ni and 2.7 eV on Mo)", "starting_structure": "a calculated one from the Alexandria database"}, "values": {"gap_slope_with_pressure_meV_per_GPa": -25.4, "gap_slope_with_log_volume_eV": 1.23, "least_direct_gap_slope_with_log_volume_eV": 1.22, "log_moment_slope_with_log_volume": 0.04, "hydrostatic_bulk_modulus_GPa": 48.6}, "ground_state": {"method": "r²SCAN+U", "program": "dft", "energy_above_hull_meV_per_atom": 79, "band_gap_eV": 0.82, "magnetic_order": "antiferromagnetic"}, "notes_on_the_results": {"notes": ["With 2% less and more volume (steps of 0.02 in ln V), and the shape and atoms relaxed, in the same magnetic order, the pressure changes by +0.99 and −0.95 GPa, which is a bulk modulus of 48.6 GPa. Each 1% of volume changes a by 0.43%, b by 0.24% and c by 0.28%, and the angles too.", "The r²SCAN+U gap changes by −22 meV when squeezed and by +27 meV when stretched, so dE/d ln V is 1.23 eV and dE/dP is −25.4 meV per GPa.", "The gap stays direct, so the least direct gap has nearly the same slope.", "The integral of the spin density's size, which is 0.44 μB per atom, changes by −0.08% when squeezed and by +0.08% when stretched, so d ln m/d ln V is 0.04.", "The remaining notes are on the crystal's structure and ground state.", "The crystal holds O₂ or O₃ units that are hardly reduced. They gain from oxygen's fitted energy without having reacted, so it looks more stable than it is."]}, "run_times": {"this_property": ["r²SCAN+U relaxation in a fixed cell, 11 runs (54 atoms, 60 k-points, spin-polarised): from 10 min (5 steps) to 20 min (8 steps) on 16 vCPUs, summing to 2.6 h.", "r²SCAN+U single point with band energies, 3 runs (54 atoms, 60 k-points, bands at 65 k-points, spin-polarised): 3.8 to 5.6 min each on 16 vCPUs (AMD EPYC), summing to 14 min.", "Together these used 46 vCPU-hours."]}}